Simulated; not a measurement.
{"formula": "TlScMo2O8", "space_group": "P-3m1", "property": "surface energy and band edges", "of": {"face": "(0 0 0 1)", "termination": "half a plane of Tl, with O at 0.17 Å beneath it as cut"}, "method": {"name": "r²SCAN on a slab, with HSE06 for the band edges that are marked so", "program": "dft", "known_error": "In our tests on ten faces, ionisation energies were on average 0.4 eV off in HSE06 and 0.8 in r²SCAN, and up to 1.1 and 1.7 too low (MgO), and seven faces' affinities 0.3 and 0.4 eV off on average, and up to 0.9 and 1.2; the surface energy is untested."}, "notes": ["The cut leaves half of one plane on each side, and a face that ends in a whole plane can have very different values.", "The cut breaks 20.5 Tl–O (2.97 to 3.36 Å) bonds per nm², for the two new faces together.", "The slab is bare and stoichiometric. A learned potential (PET-OMat) chose its cut and starting positions, from which r²SCAN relaxed it, with its middle held. A reconstruction may have been missed.", "The remaining notes are on the crystal's structure and ground state.", "A real form can lie above another if it is made at high pressure or temperature. DFT can also misrank two forms, as r²SCAN puts rutile above anatase, and hcp Co above bcc.", "In a wide-gap oxide of Ti, V, Nb, Ta, Mo or W, the gap in r²SCAN is typically 0 to 15% below the measured edge of absorption, by our tests."], "caution": "The crystal's structure or ground state is in some doubt; see the notes after the results.", "values": {"surface_energy_J_per_m2": 0.19, "ionisation_energy_eV": 7.47, "electron_affinity_eV": 3.55, "ionisation_energy_hse06_eV": 7.99, "electron_affinity_hse06_eV": 3.18, "gap_at_face_eV": 3.93, "tensile_surface_stress_averaged_over_directions_N_per_m": -0.1, "outer_atoms_move_out_from_slab_middle_A": {"Tl": -0.23}}, "structure": {"cell": {"a": 5.815, "c": 7.42}, "sites": [["Tl", "1a", 0, 0, 0], ["Sc", "1b", 0, 0, 0.5], ["Mo", "2d", "1/3", "2/3", 0.2545], ["O", "2d", "1/3", "2/3", 0.0225], ["O", "6i", 0.1658, 0.8342, 0.3311]], "relaxed_in": "r²SCAN", "starting_structure": "a calculated one from the Materials Project", "slab": {"atoms": 72, "thickness_A": 22.3, "surface_cell": {"a": 5.82, "b": 10.07, "gamma": 90.0}}}, "ground_state": {"method": "r²SCAN", "program": "dft", "energy_above_hull_meV_per_atom": 7, "magnetic_order": "none"}, "notes_on_the_results": {"notes": ["The values leave out spin–orbit coupling, which takes the crystal's gap from 3.93 to 3.90 eV, and can move both band edges.", "The remaining notes are on the crystal's structure and ground state.", "The crystal lies 7 meV per atom above another structure of this formula, one from the Materials Project in space group Pnma."]}, "run_times": {"this_property": ["The learned potential PET-OMat, first guess at the structure, which DFT may not use (12 atoms): 11 s on 4 vCPUs (AMD EPYC).", "The learned potential PET-OMat, screening and relaxations of candidate slabs, 4 runs (at most 128 atoms): from 2.7 min (1 face) to 11 min (12 faces) on 16 vCPUs (AMD EPYC), summing to 22 min.", "r²SCAN relaxation in a fixed cell, 6 runs (cell with vacuum): from 26 s (48 atoms, 6 k-points, 6 steps) to 62 s (72 atoms, 6 k-points, 11 steps) on 16 vCPUs (AMD EPYC), summing to 3.6 min.", "r²SCAN single point, 8 runs (cell with vacuum): from 12 s (36 atoms, 12 k-points) to 88 s (96 atoms, 8 k-points) on 16 vCPUs (AMD EPYC), summing to 4.0 min.", "r²SCAN single point, 6 runs: from 11 s (12 atoms, 72 k-points) to 24 s (48 atoms, 3 k-points, cell with vacuum) on 4 vCPUs (AMD EPYC), summing to 1.7 min.", "r²SCAN single point with band energies, 3 runs (cell with vacuum): from 34 s (48 atoms, 12 k-points, bands at 22 k-points) to 80 s (72 atoms, 8 k-points, bands at 18 k-points) on 16 vCPUs (AMD EPYC), summing to 3.1 min.", "r²SCAN single point with band energies (12 atoms, 36 k-points, bands at 1 k-point): 7 s on 4 vCPUs (AMD EPYC).", "HSE06 single point with band energies (12 atoms, 36 k-points, bands at 2 k-points): 16 s on 16 vCPUs (AMD EPYC).", "HSE06 single point, 3 runs (cell with vacuum): from 36 s (36 atoms, 6 k-points) to 69 s (48 atoms, 6 k-points) on 16 vCPUs (AMD EPYC), summing to 2.5 min.", "Together these used 9.6 vCPU-hours.", "These runs were for 4 cuts of its faces together."]}}